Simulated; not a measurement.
{"formula": "Cr3(P2O7)2", "space_group": "P-1", "property": "dielectric response", "method": {"name": "r²SCAN+U (U = 1 eV on Cr) finite displacements for the vibrations and the Born charges, by forces and Berry phases, and HSE06 perturbation theory for the electronic permittivity, at 0 K, in its magnetic order", "program": "dft", "known_error": "In our tests of this method on magnetic insulators in which HSE06 gave a value, most of them with a U, the electronic permittivity was typically 5% from the measured one (12 crystals, whose mean errors reached 10%), and the static one typically 7% (15, many measured at room temperature, whose mean errors reached 21%)."}, "notes": ["Perturbation theory here doesn't take r²SCAN with spin, so the electronic permittivity is HSE06's, on the same structure.", "The indices and the reflectance, at normal incidence, hold well below the gap and above the vibrations, and the polarisability is by Clausius and Mossotti's relation. A single permittivity is a mean over directions, and the single index and the reflectance follow from the mean electronic permittivity. The principal indices are listed lowest first, and the birefringence is their spread.", "Tensors have x along a and y in the plane of a and b, and a Born tensor is that of the atom at its site's listed position, with a row for each direction of the field. An element's sites are numbered in the structure's order.", "The listed frequencies are harmonic, at Γ and transverse, with each degenerate set given once. Stability away from Γ wasn't calculated.", "The remaining notes are on the crystal's structure and ground state.", "In our tests on oxides, the gap in r²SCAN with a U missed measured ones by 0.5 eV on average, and was about as often too wide as too narrow.", "r²SCAN+U can choose the wrong magnetic order, or give one to a crystal that really has none."], "caution": "Some of these results are doubtful; see the notes after them.", "structure": {"cell": {"a": 4.726, "b": 7.894, "c": 12.695, "alpha": 89.66, "beta": 89.63, "gamma": 87.74}, "sites": [["Cr", "1a", 0, 0, 0], ["Cr", "1h", 0.5, 0.5, 0.5], ["Cr", "2i", 0.2126, 0.9897, 0.7633], ["Cr", "2i", 0.2663, 0.4911, 0.7306], ["P", "2i", 0.001, 0.7535, 0.5615], ["P", "2i", 0.2601, 0.2625, 0.1563], ["P", "2i", 0.2677, 0.7947, 0.3489], ["P", "2i", 0.474, 0.2506, 0.9373], ["O", "2i", 0.018, 0.7986, 0.2738], ["O", "2i", 0.0234, 0.876, 0.6501], ["O", "2i", 0.0899, 0.4001, 0.2086], ["O", "2i", 0.0942, 0.0965, 0.1399], ["O", "2i", 0.1503, 0.8412, 0.464], ["O", "2i", 0.1795, 0.5877, 0.5838], ["O", "2i", 0.2257, 0.7962, 0.0329], ["O", "2i", 0.2962, 0.2915, 0.4656], ["O", "2i", 0.3118, 0.0872, 0.9083], ["O", "2i", 0.3135, 0.3249, 0.0384], ["O", "2i", 0.395, 0.6112, 0.3624], ["O", "2i", 0.4415, 0.3824, 0.8543], ["O", "2i", 0.4558, 0.7801, 0.7925], ["O", "2i", 0.4882, 0.9192, 0.3224]], "relaxed_in": "r²SCAN+U (U = 1 eV on Cr)", "starting_structure": "a calculated one from the Materials Project"}, "values": {"static_permittivity": 6.79, "electronic_permittivity": 3.1, "ionic_permittivity": 3.69, "refractive_index": 1.76, "principal_refractive_indices": [1.743, 1.763, 1.78], "birefringence": 0.037, "reflectance_below_the_gap": 0.076, "electronic_polarisability_Å3_per_formula_unit": 23.3, "static_permittivity_tensor": [[6.81, 0.39, 0.09], [0.39, 6.85, -0.07], [0.09, -0.07, 6.72]], "electronic_permittivity_tensor": [[3.12, -0.04, 0.01], [-0.04, 3.07, -0.04], [0.01, -0.04, 3.13]], "born_charges_e": [{"site": "Cr1", "mean": 3.23, "tensor": [[3.42, -0.82, -0.04], [-0.14, 2.76, 0.08], [-0.05, -0.11, 3.52]]}, {"site": "Cr2", "mean": 3.36, "tensor": [[3.49, 0.62, -0.05], [-0.09, 3.29, -0.27], [-0.11, 0.06, 3.29]]}, {"site": "Cr3", "mean": 3.54, "tensor": [[3.56, -0.29, -0.04], [0.14, 3.38, -0.08], [0.12, -0.29, 3.67]]}, {"site": "Cr4", "mean": 2.38, "tensor": [[2.2, -0.24, -0.13], [-0.58, 2.41, -0.2], [-0.07, -0.08, 2.54]]}, {"site": "P1", "mean": 4.19, "tensor": [[4.14, -0.07, 0.26], [0.39, 4.08, 0.57], [-0.14, 0.29, 4.35]]}, {"site": "P2", "mean": 3.99, "tensor": [[4.28, 0.32, -0.02], [-0.25, 3.71, 0.48], [0.16, 0.19, 3.96]]}, {"site": "P3", "mean": 4.13, "tensor": [[4.4, -0.08, 0.15], [-0.34, 3.94, -0.98], [-0.15, -0.62, 4.05]]}, {"site": "P4", "mean": 3.99, "tensor": [[4.14, 0.24, 0.27], [-0.25, 3.79, -0.59], [0.03, -0.04, 4.04]]}, {"site": "O1", "mean": -1.82, "tensor": [[-2.22, 0.41, -0.75], [0.54, -1.76, 0.58], [-0.73, 0.36, -1.49]]}, {"site": "O2", "mean": -1.91, "tensor": [[-1.18, -0.29, -0.5], [-0.33, -2.01, -1.24], [-0.41, -1.16, -2.55]]}, {"site": "O3", "mean": -1.7, "tensor": [[-1.88, 0.64, 0.53], [0.76, -1.86, -0.62], [0.48, -0.57, -1.38]]}, {"site": "O4", "mean": -1.87, "tensor": [[-1.86, -0.93, 0.06], [-0.76, -1.79, -0.39], [0.1, -0.31, -1.95]]}, {"site": "O5", "mean": -1.9, "tensor": [[-1.44, -0.01, 0.8], [-0.14, -1.21, 0.44], [0.96, 0.29, -3.06]]}, {"site": "O6", "mean": -1.82, "tensor": [[-1.86, 0.85, 0.15], [0.8, -1.9, 0.06], [0.18, 0.11, -1.71]]}, {"site": "O7", "mean": -1.74, "tensor": [[-2.55, 0.89, -0.5], [0.89, -1.54, 0.34], [-0.42, 0.28, -1.14]]}, {"site": "O8", "mean": -1.79, "tensor": [[-2.57, -0.87, -0.49], [-0.93, -1.64, -0.33], [-0.44, -0.32, -1.15]]}, {"site": "O9", "mean": -1.85, "tensor": [[-1.85, -0.88, 0], [-0.73, -1.78, -0.23], [-0.02, -0.37, -1.93]]}, {"site": "O10", "mean": -1.85, "tensor": [[-1.35, -0.03, 0.67], [0.09, -1.14, -0.12], [0.69, -0.09, -3.06]]}, {"site": "O11", "mean": -1.85, "tensor": [[-1.48, 0.69, -0.1], [0.73, -2.27, 0.63], [0, 0.54, -1.8]]}, {"site": "O12", "mean": -1.74, "tensor": [[-1.1, 0.13, -0.32], [0.26, -1.93, 1.06], [-0.32, 0.93, -2.18]]}, {"site": "O13", "mean": -1.84, "tensor": [[-2.41, 0.57, -0.63], [0.71, -1.81, 0.14], [-0.7, 0.2, -1.29]]}, {"site": "O14", "mean": -1.83, "tensor": [[-2.42, -0.95, 0.64], [-0.89, -1.71, 0.57], [0.77, 0.69, -1.36]]}], "infrared_active_frequencies_cm-1": [102, 107, 118, 128, 156, 168, 178, 187, 192, 207, 220, 227, 239, 247, 259, 267, 271, 284, 289, 301, 305, 315, 323, 341, 353, 372, 380, 397, 400, 417, 422, 431, 436, 440, 452, 499, 504, 520, 534, 560, 562, 584, 601, 603, 613, 618, 653, 720, 740, 915, 927, 939, 971, 1029, 1053, 1064, 1075, 1097, 1114, 1169, 1208, 1231, 1269], "permittivity_that_each_adds": [0.16, 0.2, 0.01, 0.07, 0.01, 0.02, 0.01, 0.02, 0.0, 0.05, 0.09, 0.02, 0.03, 0.0, 0.03, 0.02, 0.09, 0.09, 0.14, 0.05, 0.07, 0.02, 0.05, 0.08, 0.02, 0.03, 0.4, 0.12, 0.08, 0.04, 0.07, 0.04, 0.01, 0.06, 0.12, 0.0, 0.02, 0.01, 0.02, 0.14, 0.01, 0.03, 0.02, 0.12, 0.04, 0.06, 0.01, 0.01, 0.0, 0.08, 0.14, 0.04, 0.12, 0.09, 0.07, 0.0, 0.03, 0.05, 0.03, 0.07, 0.04, 0.06, 0.03], "other_optical_frequencies_cm-1": [92, 103, 110, 130, 134, 147, 167, 175, 186, 196, 204, 218, 224, 231, 245, 252, 266, 280, 292, 297, 310, 318, 333, 362, 379, 395, 405, 408, 421, 435, 450, 464, 492, 499, 523, 527, 547, 563, 566, 569, 577, 591, 641, 654, 744, 748, 891, 925, 983, 1017, 1030, 1035, 1060, 1070, 1112, 1132, 1164, 1208, 1234, 1298], "highest_polar_longitudinal_frequency_cm-1": 1314}, "ground_state": {"method": "r²SCAN+U", "program": "dft", "energy_above_hull_meV_per_atom": 6, "magnetic_order": "ferrimagnetic", "kind_of_order_is_decided_in_this_method": false}, "notes_on_the_results": {"notes": ["Of the 3.69 that the ions add to the mean permittivity, 0.40 comes from the vibration at 380 cm⁻¹ (kinetic energy 59% O and 40% Cr). The lowest vibration that adds 0.1 or more is at 102 cm⁻¹ (62% O, 25% Cr and 13% P), and adds 0.16. The polar vibrations' mean frequency, weighted by what each adds and taken over inverse squares, is 247 cm⁻¹.", "The lowest optical vibration's kinetic energy is 65% Cr and 26% O, and the highest one's 61% O and 38% P.", "Where the gap without exact exchange is narrow or closed, as it is here, HSE06's electronic permittivity can be far off.", "The structure's symmetry forbids piezoelectricity.", "For comparison, the crystal was relaxed again and calculated wholly in PBEsol, with a U of 2.8 eV on Cr. Its volume there is the same. Its gap on the k-mesh is then 1.37 eV. That gives a mean electronic permittivity of 3.55 and a static one of 7.37, with the lowest vibration at 88 cm⁻¹. That relaxation, and any run in PBEsol with phonons or Berry phases, count in this record's times, but not in its values.", "The remaining notes are on the crystal's structure and ground state.", "The magnetic order is undecided, since the lowest states are too close to rank with confidence.", "The gap depends on the order: in r²SCAN+U and on the same k-points, another state, with opposed spins and no net moment, has a gap that is 0.09 eV wider."]}, "run_times": {"this_property": ["r²SCAN+U finite-difference Γ-point phonons with their ground state (42 atoms, 36 k-points, spin-polarised): 55 min on 16 vCPUs (AMD EPYC).", "r²SCAN+U single point with Berry-phase polarisation, 127 runs (42 atoms, 72 k-points, spin-polarised): 56 s to 2.1 min each on 16 vCPUs (AMD EPYC), summing to 3.0 h.", "HSE06 single point (42 atoms, 12 k-points, spin-polarised): 8.6 min on 16 vCPUs (AMD EPYC).", "HSE06 DFPT permittivity and Born charges with their ground state (42 atoms, 12 k-points, further k-points of its own for the field's response, spin-polarised): 11 min on 32 vCPUs (AMD EPYC).", "PBEsol+U single point, 3 runs (42 atoms, spin-polarised): from 14 s (20 k-points) to 48 s (96 k-points) on 16 vCPUs (AMD EPYC), summing to 77 s.", "PBEsol+U search for the lowest filling of the orbitals (42 atoms, 6 k-points, spin-polarised, light settings): 42 s on 4 vCPUs (AMD EPYC).", "PBEsol+U relaxation (42 atoms, 20 k-points, spin-polarised, 6 steps): 31 s on 16 vCPUs (AMD EPYC).", "PBEsol+U single point with band energies, 3 runs (42 atoms, 96 k-points, spin-polarised): from 50 s (bands at 15 k-points) to 79 s (bands at 83 k-points) on 16 vCPUs (AMD EPYC), summing to 3.4 min.", "PBEsol+U DFPT Γ-point phonons, permittivity and Born charges with their ground state (42 atoms, 36 k-points, further k-points of its own for the field's response, spin-polarised): 12 min on 16 vCPUs (AMD EPYC).", "Together these used 76 vCPU-hours."]}}